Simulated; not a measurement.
{"formula": "Sr3BO5", "space_group": "I4/mcm", "property": "relaxed structure and formation energy", "method": {"name": "r²SCAN", "program": "dft", "known_error": "On oxides and halides in our tests, it missed measured formation enthalpies by 0.07 eV per atom and volumes by 1% on average. Its competing phases and elements may have used any of our builds. Put on one zero, their energies agreed within 0.13 meV per atom in nine of ten, but about one magnetic run in fifty ended in another state."}, "notes": ["A learned potential took the relaxation's first steps, and DFT finished it. No distortion of lower symmetry was looked for, except any that an order of spins or orbitals brings, so the crystal may be unstable against one.", "The hull is built from a list of measured and predicted phases of these elements, in the same method. Most of those were relaxed by a learned potential and then loosely by DFT, which in a few left the potential's cell as it was.", "The states at the Fermi level are averaged over about 0.1 eV.", "A label such as Sr1 counts that element's sites, in the structure's order.", "The formation energy is relative to fcc Sr (ferromagnetic in r²SCAN, unlike the real metal; the moments lower that metal by about 8 meV per Sr atom), α-rhombohedral B and O₂ molecules.", "Our list of phases has no other structure of this formula, so none was compared.", "r²SCAN can give a metal moments that are too large, or that the real one lacks, and can choose the wrong order."], "caution": "Some of these results are doubtful; see the notes after them.", "structure": {"cell": {"a": 6.781, "c": 10.299}, "sites": [["Sr", "4a", 0, 0, 0.25], ["Sr", "8h", 0.1806, 0.6806, 0], ["B", "4b", 0, 0.5, 0.25], ["O", "4c", 0, 0, 0], ["O", "16l", 0.1223, 0.6223, 0.3378]], "relaxed_in": "r²SCAN", "before_relaxation": {"source": "a calculated one from the Alexandria database", "space_group": "I4/mcm", "cell": {"a": 6.865, "c": 10.355}, "sites": [["Sr", "4a", 0, 0, 0.25], ["Sr", "8h", 0.1811, 0.6811, 0], ["B", "4b", 0, 0.5, 0.25], ["O", "4c", 0, 0, 0], ["O", "16l", 0.1222, 0.6222, 0.3378]]}}, "values": {"formation_energy_eV_per_atom": -2.806, "energy_above_hull_meV_per_atom": 97, "cohesive_energy_eV_per_atom": 5.67, "band_gap_eV": 0.0, "states_at_fermi_level_per_eV_per_atom": 0.44, "unenhanced_sommerfeld_coefficient_mJ_per_K2_per_mol_of_atoms": 1.04, "density_g_per_cm3": 4.96, "volume_Å3_per_atom": 13.15, "magnetic_order": "ferromagnetic", "kind_of_order_is_decided_in_this_method": false, "net_moment_μB_per_formula_unit": 1.0, "dimensions_of_bonding": 3, "is_polar": false, "nearest_neighbours_Å": {"B–O": 1.48, "Sr–O": 2.49}, "neighbours": {"Sr1": "10 O (2 at 2.57 and 8 at 2.84 Å)", "Sr2": "8 O (2 at 2.49, 2 at 2.52 and 4 at 2.68 Å)", "B": "4 O at 1.48 Å", "O1": "6 Sr (4 at 2.49 and 2 at 2.57 Å)", "O2": "1 B at 1.48 Å and 5 Sr (1 at 2.52, 2 at 2.68 and 2 at 2.84 Å)"}, "shortest_distances_of_other_pairs_Å": {"Sr–Sr": 3.46}, "lowest_mixture_of_other_formulas": [{"formula": "Sr3(BO3)2", "space_group": "R-3c", "share_of_atoms": 0.611, "formation_energy_eV_per_atom": -3.097, "structure_is_from": "the Materials Project"}, {"formula": "SrO", "space_group": "Fm-3m", "share_of_atoms": 0.222, "formation_energy_eV_per_atom": -2.976, "structure_is_from": "the Materials Project"}, {"formula": "SrO2", "space_group": "C2/c", "share_of_atoms": 0.167, "formation_energy_eV_per_atom": -2.097, "structure_is_from": "OQMD"}], "energy_above_that_mixture_meV_per_atom": 97}, "notes_on_the_results": {"notes": ["Through its 10 O, Sr1 shares faces with 8 Sr, edges with 4 Sr and 4 B, and corners with 10 Sr. Through its 8 O, Sr2 shares faces with 9 Sr, edges with 2 B, and corners with 6 Sr and 2 B. Through its 4 O, B shares edges with 8 Sr, and corners with 4 Sr.", "The SrO₂ in the mixture lies 9 meV per atom below a measured form, which is in space group I4/mmm (COD 1010114).", "The magnetic order is undecided, since the lowest states are too close to rank with confidence.", "The crystal's carriers and moments are those of holes in its anions' p bands. A functional without exact exchange spreads such holes too far, and so can a hybrid on the same symmetric structure. A real crystal would probably trap them, on single anions or in bonds between two, and not be a magnetic metal."]}, "run_times": {"relaxation_and_ground_state": ["The learned potential PET-MAD, first guess at the structure, which DFT may not use (18 atoms): 13 s on 4 vCPUs (Intel Xeon).", "r²SCAN single point, 8 runs (18 atoms): from 6 s (75 k-points, light settings) to 24 s (75 k-points, spin-polarised, light settings) on 4 vCPUs (Intel Xeon), summing to 2.2 min.", "r²SCAN single point, 10 runs (spin-polarised): from 7 s (36 atoms, 36 k-points, light settings) to 17 s (18 atoms, 432 k-points) on 16 vCPUs, summing to 1.7 min.", "r²SCAN relaxation, 2 runs (18 atoms, spin-polarised, 5 steps): 9 s (200 k-points) and 51 s (432 k-points) on 16 vCPUs.", "r²SCAN single point with band energies, 2 runs (18 atoms, 432 k-points, spin-polarised): 9 s (bands at 7 k-points) and 17 s (bands at 106 k-points) on 16 vCPUs (AMD EPYC).", "Together these used 59 vCPU-minutes."]}}